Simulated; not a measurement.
{"formula": "LiSc2Mg5", "space_group": "I4/mmm", "property": "optical response and colour of a metal", "method": {"name": "r²SCAN", "program": "dft", "known_error": "In our tests on 21 metals, its reflectance near 633 nm missed the measured one by 4 percentage points in the median, but by 19 to 28 in copper, TiN and AuAl₂, and in an earlier test by 38 in VN."}, "notes": ["The spectrum is that of independent particles, without local fields or spin–orbit coupling. The free electrons' damping isn't calculated, but taken as 0.1 eV. The transitions between bands are smeared by 0.1 eV, and their lifetimes, which would smooth peaks and dips, are left out.", "A reflectance is a flat surface's at normal incidence, and the colour is that of its mirror reflection in daylight. They and ε are means over polarisations. The film is free-standing and has that mean ε, and the sunlight is AM1.5G. The sphere is far smaller than the wavelength, and a value for a range is a mean over photon energy. The dip is the lowest clear local minimum from 390 to 750 nm, and its place is only rough.", "The lowest plasmon is taken as the first energy at which ε₁ rises through zero with an ε₂ under 2, or under 5 if that zero is sharp. The strongest peak of energy loss can lie far higher. Over 8 eV ε₁ often grazes zero, so the plasmon can be many eV wide, and another zero could have counted. Its energy hasn't been tested against measurement."], "caution": "The crystal's structure or ground state is in some doubt; see the notes after the results.", "values": {"unscreened_plasma_energy_of_free_electrons_eV": 4.9, "least_unscreened_plasma_energy_over_polarisations_eV": 4.59, "polarisation_of_plasmon_and_onset": "none, as they are those of the mean ε", "lowest_plasmon_eV": 11.45, "interband_onset_eV": null, "reflectance_percent": {"450 nm": 60, "550 nm": 54, "633 nm": 59, "650 nm": 59}, "permittivity_at_633_nm": {"ε1": -6.2, "ε2": 17}, "dip_in_reflectance": {"wavelength_nm": 540, "reflectance_percent": 54}, "interband_ε2": {"0.5 eV": 37, "0.75 eV": 32, "1 eV": 35, "1.25 eV": 21, "1.5 eV": 17, "2 eV": 16, "3 eV": 14, "5 eV": 1.6}, "plasmonic_quality_−ε1/ε2_at_633_nm": 0.35, "colour_CIELAB": {"L*": 80, "a*": 4, "b*": -4, "C*": 6}, "sunlight_absorbed_by_an_opaque_piece_percent": 36, "daylight_through_a_10_nm_film_percent": 26, "width_of_hyperbolic_range_eV": 0.0, "absorption_of_a_small_sphere_in_water_um2_per_um3": {"400 to 700 nm": 16, "700 to 1350 nm": 6.2}, "mean_interband_ε2_from_800_to_2500_nm": 28}, "structure": {"cell": {"a": 4.569, "c": 17.257}, "sites": [["Li", "2a", 0, 0, 0], ["Sc", "4e", 0, 0, 0.2521], ["Mg", "2b", 0, 0, 0.5], ["Mg", "8g", 0, 0.5, 0.1199]], "relaxed_in": "r²SCAN", "starting_structure": "a calculated one from the Alexandria database"}, "ground_state": {"method": "r²SCAN", "program": "dft", "energy_above_hull_meV_per_atom": 19, "magnetic_order": "none", "kind_of_order_is_decided_in_this_method": false}, "notes_on_the_results": {"notes": ["The free electrons' plasma energy is 4.90 eV (5.0 across c and 4.6 along c). With the transitions between bands, the lowest plasmon lies at 11.45 eV, where the mean ε₁ rises through zero and ε₂, with the free electrons' part, is 0.13.", "Up to 8 eV, the mean ε₂ of the transitions between bands has a local peak of 2.0 at 5.5 eV. It is already over 1 at 0.3 eV, the lowest energy that is looked at, so no onset is given. A clear window, in which it stays under 1 just above the plasmon, is looked for only where the plasmon lies under 5 eV.", "The absorption of a small sphere of it in water has no strong, clear peak between 0.5 and 5 eV, but rises to 337 μm² per μm³ by 5 eV. The sphere's plasmon needs ε₁ near −3.5 and a small ε₂.", "The remaining notes are on the crystal's structure and ground state.", "The magnetic order is undecided, since the lowest states are too close to rank with confidence."]}, "run_times": {"this_property": ["r²SCAN single point with independent-particle optics (8 atoms, 400 k-points, 200-point k-mesh for the optics, 103 bands, k·p interpolation between the k-points): 21 s on 4 vCPUs (AMD EPYC)."]}}